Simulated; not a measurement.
{"formula": "Zn2Sn3O8", "space_group": "C2/m", "property": "infrared spectrum", "method": {"name": "r²SCAN, from the harmonic vibrations at Γ and the Born charges", "program": "dft", "known_error": "In our tests of r²SCAN on 200 measured infrared and Raman lines of 41 crystals, half of the frequencies were within 1.6% and nine in ten within 7%, soft ones worst, but no intensity was compared with a measurement."}, "notes": ["By symmetry, the optical modes are 10Ag + 8Bg, seen in Raman spectra alone; and 7Au + 11Bu, seen in infrared spectra alone.", "Only a few kinds of bond are examined in naming a mode's motion, so it may also stretch others.", "The lines are at their harmonic, transverse frequencies. Stability away from Γ wasn't calculated. Intensities are areas, averaged over directions and for a mole of the formula as it's written. A relative one has the largest as 100, and is null where symmetry forbids the line. Brackets give the direction of the field that is absorbed. Only the main shares of the kinetic energy are given.", "The values leave out spin–orbit coupling.", "The remaining notes are on the crystal's structure and ground state.", "The gap of an oxide of Zn, Cd, In or tetravalent Sn in r²SCAN is often half the real one."], "caution": "Some of these results are doubtful; see the notes after them.", "values": {"infrared_active_lines": 18, "strongest_line_cm-1": 423, "its_intensity_km_per_mol": 1385, "total_intensity_km_per_mol": 7834, "highest_polar_longitudinal_frequency_cm-1": 690, "lines": [{"frequency_cm-1": 111, "symmetry": "Bg", "relative_intensity": null, "raman_active": true, "kinetic_energy": "Sn 79%, Zn 17%"}, {"frequency_cm-1": 113, "symmetry": "Ag", "relative_intensity": null, "raman_active": true, "kinetic_energy": "Zn 99%"}, {"frequency_cm-1": 125, "symmetry": "Bu (⊥ b)", "relative_intensity": 13, "raman_active": false, "kinetic_energy": "Sn 56%, Zn 32%"}, {"frequency_cm-1": 125, "symmetry": "Au (∥ b)", "relative_intensity": 4, "raman_active": false, "kinetic_energy": "Zn 63%, Sn 31%"}, {"frequency_cm-1": 149, "symmetry": "Bg", "relative_intensity": null, "raman_active": true, "kinetic_energy": "Sn 38%, Zn 36%, O 26%"}, {"frequency_cm-1": 154, "symmetry": "Bu (⊥ b)", "relative_intensity": 16, "raman_active": false, "kinetic_energy": "Sn 47%, Zn 43%"}, {"frequency_cm-1": 171, "symmetry": "Ag", "relative_intensity": null, "raman_active": true, "kinetic_energy": "Zn 82%, O 16%"}, {"frequency_cm-1": 189, "symmetry": "Au (∥ b)", "relative_intensity": 2, "raman_active": false, "kinetic_energy": "Sn 80%"}, {"frequency_cm-1": 193, "symmetry": "Bu (⊥ b)", "relative_intensity": 13, "raman_active": false, "kinetic_energy": "Zn 59%, Sn 27%"}, {"frequency_cm-1": 203, "symmetry": "Bg", "relative_intensity": null, "raman_active": true, "kinetic_energy": "Sn 67%, Zn 19%"}, {"frequency_cm-1": 238, "symmetry": "Ag", "relative_intensity": null, "raman_active": true, "kinetic_energy": "O 70%, Sn 21%"}, {"frequency_cm-1": 250, "symmetry": "Bg", "relative_intensity": null, "raman_active": true, "kinetic_energy": "O 65%, Zn 28%", "motion": "stretches Zn–O"}, {"frequency_cm-1": 285, "symmetry": "Au (∥ b)", "relative_intensity": 34, "raman_active": false, "kinetic_energy": "O 96%", "motion": "stretches Zn–O"}, {"frequency_cm-1": 288, "symmetry": "Bu (⊥ b)", "relative_intensity": 2, "raman_active": false, "kinetic_energy": "Sn 59%, O 34%"}, {"frequency_cm-1": 301, "symmetry": "Bu (⊥ b)", "relative_intensity": 38, "raman_active": false, "kinetic_energy": "O 62%, Sn 28%"}, {"frequency_cm-1": 321, "symmetry": "Ag", "relative_intensity": null, "raman_active": true, "kinetic_energy": "Sn 65%, O 26%"}, {"frequency_cm-1": 364, "symmetry": "Bu (⊥ b)", "relative_intensity": 45, "raman_active": false, "kinetic_energy": "O 76%, Sn 20%", "motion": "stretches Zn–O"}, {"frequency_cm-1": 386, "symmetry": "Ag", "relative_intensity": null, "raman_active": true, "kinetic_energy": "O 100%"}, {"frequency_cm-1": 402, "symmetry": "Au (∥ b)", "relative_intensity": 68, "raman_active": false, "kinetic_energy": "O 93%", "motion": "stretches Sn–O and Zn–O"}, {"frequency_cm-1": 411, "symmetry": "Bg", "relative_intensity": null, "raman_active": true, "kinetic_energy": "O 99%", "motion": "stretches Sn–O"}, {"frequency_cm-1": 418, "symmetry": "Bg", "relative_intensity": null, "raman_active": true, "kinetic_energy": "O 99%", "motion": "stretches Sn–O"}, {"frequency_cm-1": 423, "symmetry": "Bu (⊥ b)", "relative_intensity": 100, "raman_active": false, "kinetic_energy": "O 87%", "motion": "stretches Sn–O"}, {"frequency_cm-1": 461, "symmetry": "Au (∥ b)", "relative_intensity": 96, "raman_active": false, "kinetic_energy": "O 89%", "motion": "stretches Sn–O"}, {"frequency_cm-1": 461, "symmetry": "Bu (⊥ b)", "relative_intensity": 61, "raman_active": false, "kinetic_energy": "O 85%", "motion": "stretches Sn–O"}, {"frequency_cm-1": 470, "symmetry": "Ag", "relative_intensity": null, "raman_active": true, "kinetic_energy": "O 99%", "motion": "stretches Sn–O"}, {"frequency_cm-1": 487, "symmetry": "Ag", "relative_intensity": null, "raman_active": true, "kinetic_energy": "O 92%", "motion": "stretches Sn–O"}, {"frequency_cm-1": 514, "symmetry": "Au (∥ b)", "relative_intensity": 5, "raman_active": false, "kinetic_energy": "O 91%", "motion": "stretches Sn–O"}, {"frequency_cm-1": 517, "symmetry": "Bg", "relative_intensity": null, "raman_active": true, "kinetic_energy": "O 95%", "motion": "stretches Sn–O"}, {"frequency_cm-1": 535, "symmetry": "Bu (⊥ b)", "relative_intensity": 9, "raman_active": false, "kinetic_energy": "O 94%", "motion": "stretches Sn–O"}, {"frequency_cm-1": 583, "symmetry": "Bu (⊥ b)", "relative_intensity": 10, "raman_active": false, "kinetic_energy": "O 90%", "motion": "stretches Sn–O"}, {"frequency_cm-1": 584, "symmetry": "Ag", "relative_intensity": null, "raman_active": true, "kinetic_energy": "O 98%", "motion": "stretches Sn–O"}, {"frequency_cm-1": 592, "symmetry": "Bg", "relative_intensity": null, "raman_active": true, "kinetic_energy": "O 96%", "motion": "stretches Sn–O"}, {"frequency_cm-1": 596, "symmetry": "Au (∥ b)", "relative_intensity": 4, "raman_active": false, "kinetic_energy": "O 99%", "motion": "stretches Sn–O"}, {"frequency_cm-1": 608, "symmetry": "Bu (⊥ b)", "relative_intensity": 45, "raman_active": false, "kinetic_energy": "O 95%", "motion": "stretches Sn–O and Zn–O"}, {"frequency_cm-1": 610, "symmetry": "Ag", "relative_intensity": null, "raman_active": true, "kinetic_energy": "O 100%", "motion": "stretches Sn–O and Zn–O"}, {"frequency_cm-1": 677, "symmetry": "Ag", "relative_intensity": null, "raman_active": true, "kinetic_energy": "O 97%", "motion": "stretches Sn–O and Zn–O"}]}, "structure": {"cell": {"a": 9.862, "b": 6.132, "c": 5.394, "beta": 99.88}, "sites": [["Zn", "4i", 0.3022, 0, 0.9284], ["Sn", "2a", 0, 0, 0], ["Sn", "4h", 0, 0.2563, 0.5], ["O", "4i", 0.1047, 0, 0.3614], ["O", "4i", 0.393, 0, 0.6316], ["O", "8j", 0.124, 0.2289, 0.8607]], "relaxed_in": "r²SCAN", "starting_structure": "a calculated one from the Alexandria database"}, "ground_state": {"method": "r²SCAN", "program": "dft", "energy_above_hull_meV_per_atom": 107, "magnetic_order": "none"}, "notes_on_the_results": {"notes": ["The second strongest line, at 461 cm⁻¹, is 96% as strong as the strongest, so a small error could make them change places.", "The Born charges, as means over directions and each element's atoms, are 2.40 for Zn, 3.79 for Sn and −2.02 for O. A line's dipole needn't follow from the mean Born charges, since their principal values run from 2.68 to 4.56 for Sn and from −2.39 to −1.27 for O.", "The remaining notes are on the crystal's structure and ground state.", "Another structure of this formula, one from the Materials Project in space group P6_3mc, lies 23 meV per atom below the crystal."]}, "run_times": {"this_property": ["r²SCAN DFPT Γ-point phonons, permittivity and Born charges with their ground state (13 atoms, 105 k-points, further k-points of its own for the field's response): 75 s on 16 vCPUs (Intel Xeon)."]}}